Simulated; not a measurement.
{"material": "amorphous SiO₂/largely crystalline HfO₂ with an oxide layer of 75% Pm and 25% Eu", "family": "dipole layers between amorphous silica and largely crystalline hafnia", "design": {"dopant": "Eu", "codopant": "Pm", "share": 75}, "added_cations_1e14_per_cm2": {"Eu": 1.81, "Pm": 5.44}, "method": "Learned potentials made this structure. NEP89 quenched the two films, and PET-MAD relaxed them, and then, with every mass set to 25 u, melted the middle of the stack at 5000 K, held it at 3200 K for 4.5 ps, cooled it to 1400 K in 9 ps and then to 100 K, and relaxed it. r²SCAN in VASP at 420 eV (PAW, Γ point, dipole correction) then relaxed it for up to 12 steps, towards 0.12 eV/Å. Atoms tagged 0 stayed where the potentials put them, and those tagged 2 moved as one body. A threshold shift is the vacuum step of a blank, which is the same stack with a layer of HfO₂, less this stack's. The learned potential is poor for open 4f shells, so it melted Y in place of Eu, and only the DFT relaxation tells the two apart. There Eu is trivalent, with its 4f electrons held in the core, so their levels are left out of the gap. The learned potential is poor for open 4f shells, so it melted La in place of Pm, and only the DFT relaxation tells the two apart. There Pm is trivalent, with its 4f electrons held in the core, so their levels are left out of the gap. Our DFT code has no PAW file of Eu, Gd or Yb with 4f in the core, so VASP calculated these cells. The undoped ones are our DFT code's.", "check_against_measurements": "This method missed its check: for six elements, differences between mean shifts were 0.32 V off, where 0.25 was allowed and predicting no change gives 0.44. That supports a large change's direction, and not its size. The other quantities are unchecked. No measured shift was compared for Eu. No measured shift was compared for Pm.", "limits": "There is no silicon channel, gate metal or fixed charge, and the layer was put at the interface by hand. The potentials have no explicit long-range electrostatics. PET-MAD's energies favour large dipoles more than r²SCAN's do, so it probably exaggerates differences between layers. The slab's free faces can set its gap. The melt's height is fixed by an assumed volume for each oxide, which the added thickness mostly repeats.", "note": "This is one small glass. Its step scatters from glass to glass by 0.6 to 1.2 V, depending on the layer, so only the mean of many is a prediction. A state's shares are of its weight inside VASP's PAW spheres, and another division would give other shares.", "caution": "Some of these results are doubtful; see the notes after them.", "zero_of_the_shifts": "The blank only adds HfO₂ to HfO₂, which should shift nothing, yet its vacuum step lies 0.26 ± 0.05 V from that of the stack with no layer, for an unknown cause. So the zero of these shifts is unsure by about that much, and those from the blank were mostly more negative than the measured ones.", "threshold_shift_of_all_cells_V": {"mean": -0.5, "standard_error": 0.063, "cells": 128, "mean_from_the_stack_with_no_layer": -0.236}, "r2SCAN": {"vacuum_step_hafnia_less_silica_eV": -1.24, "slab_gap_eV": 4.284, "highest_filled_state_shares": {"O": 0.9, "Si": 0.0, "Hf": 0.04, "Pm": 0.03, "Eu": 0.03}, "lowest_empty_state_shares": {"O": 0.14, "Si": 0.0, "Hf": 0.86, "Pm": 0.0, "Eu": 0.0}, "threshold_shift_V": -0.584, "largest_force_left_eV_per_angstrom": 0.383, "dopants": {"Eu": {"effective_coordination_number": 5.4, "oxygen_bond_angstrom": 2.314, "share_of_its_oxygens_on_Si": 0.42, "share_of_its_oxygens_on_Hf": 0.5}, "Pm": {"effective_coordination_number": 4.96, "oxygen_bond_angstrom": 2.346, "share_of_its_oxygens_on_Si": 0.43, "share_of_its_oxygens_on_Hf": 0.61}}, "Si_O_Si_bridges": 43, "oxygens_on_one_Si": 10, "O_O_bonds": 0}, "structure_from_the_learned_potentials": {"cell_angstrom": [10.5, 10.5, 29.0], "elements": "O Si O O O O O O Si Si O O O Si O O O Si O O Si O O O Si Si O Si Si Si Si O O O O O O Si Si O Si O Si O O O O O Si Si O O O Si O O O Si O O Si O Si O O Si Si O O O O O Hf O O O Hf O O O O O O O O O Hf O Hf O O O O O O O Hf O O O O O Hf O Hf O O O Hf O Hf Hf Hf O O O Hf O Hf Hf O O O Hf Hf O Hf O Hf O O Hf O O O Hf O Hf Hf Hf O Hf O O O O Pm Pm Pm Eu O Pm O O O O Eu O O O Pm O Pm O", "tags": "11000011000111110101000110110001100010001001010111000100100101010110100021211122221122221212212211122111121222221212111121122122212211111212211111111111111111111111", "positions_angstrom": [[3.926, 3.892, 15.3], [0.753, 1.23, 9.103], [7.84, 9.416, 5.486], [8.157, 5.403, 7.275], [1.144, 0.239, 5.733], [3.814, 4.537, 5.473], [7.501, 9.271, 10.047], [6.613, 1.005, 9.608], [5.002, 1.686, 6.008], [2.759, 5.348, 6.436], [5.724, 2.92, 5.262], [5.265, 2.613, 12.493], [4.817, 9.48, 9.906], [4.369, 8.862, 11.338], [5.812, 5.767, 12.493], [5.575, 9.044, 12.361], [7.448, 3.324, 8.784], [9.444, 5.521, 11.061], [1.737, 1.59, 7.855], [3.921, 7.309, 11.311], [8.158, 5.497, 5.648], [0.932, 2.723, 5.535], [3.029, 6.828, 5.854], [9.368, 4.995, 9.562], [9.745, 7.785, 11.387], [9.995, 9.21, 8.538], [10.003, 8.814, 10.146], [2.272, 0.556, 11.443], [6.322, 9.556, 6.052], [4.019, 7.942, 6.47], [8.679, 4.283, 8.326], [5.341, 5.74, 9.81], [0.273, 6.512, 11.238], [1.177, 5.092, 6.335], [6.14, 9.698, 7.67], [0.122, 8.522, 5.49], [9.152, 6.943, 15.066], [4.744, 5.787, 8.332], [5.435, 4.437, 5.717], [9.903, 0.354, 8.588], [4.723, 5.873, 11.343], [5.652, 0.36, 5.392], [0.051, 3.935, 6.113], [3.692, 4.588, 11.46], [9.838, 3.474, 7.507], [4.975, 3.001, 9.866], [8.956, 8.503, 7.526], [2.94, 2.072, 11.354], [8.936, 8.366, 14.34], [6.106, 2.397, 8.911], [4.578, 7.365, 7.907], [5.369, 8.294, 5.638], [9.338, 4.465, 5.159], [6.33, 9.52, 13.682], [8.583, 6.984, 5.248], [2.973, 9.179, 6.379], [0.081, 2.239, 10.157], [1.333, 9.26, 6.336], [5.412, 1.902, 7.554], [1.7, 0.217, 9.974], [9.041, 8.372, 5.904], [7.205, 0.346, 13.35], [1.845, 1.586, 6.235], [8.415, 6.798, 11.321], [5.596, 4.886, 7.279], [4.267, 3.059, 11.341], [6.265, 9.872, 9.271], [3.397, 1.702, 5.826], [9.708, 8.574, 12.8], [3.217, 5.222, 8.019], [0.969, 8.95, 7.893], [6.674, 5.241, 5.018], [6.516, 7.77, 23.555], [1.35, 3.985, 13.961], [10.472, 6.032, 23.929], [1.19, 5.512, 19.625], [8.398, 9.376, 18.743], [9.167, 2.5, 20.314], [2.414, 9.528, 23.976], [5.219, 9.519, 23.925], [2.733, 4.272, 22.152], [0.014, 4.283, 21.965], [4.292, 9.588, 20.229], [4.422, 4.336, 18.242], [2.415, 6.022, 23.97], [7.989, 0.773, 22.164], [6.515, 0.771, 23.552], [7.661, 9.524, 23.982], [10.013, 4.302, 19.792], [0.02, 0.774, 21.969], [9.274, 6.066, 20.41], [10.465, 2.535, 23.919], [2.739, 0.773, 22.161], [2.899, 1.418, 15.08], [5.27, 7.764, 21.967], [7.992, 7.777, 22.171], [2.906, 9.404, 18.229], [9.002, 4.447, 18.072], [9.63, 7.766, 18.297], [5.262, 4.269, 21.959], [2.409, 2.527, 23.971], [6.394, 2.673, 19.504], [5.112, 0.987, 19.705], [9.778, 9.49, 20.317], [1.916, 3.096, 15.534], [0.022, 7.789, 21.976], [2.003, 4.151, 17.263], [7.986, 4.279, 22.159], [3.853, 6.022, 22.442], [7.656, 2.524, 23.97], [9.104, 6.027, 22.455], [1.265, 4.276, 23.549], [2.55, 4.095, 19.15], [5.268, 0.766, 21.964], [2.054, 7.994, 19.282], [5.218, 6.015, 23.921], [5.362, 7.721, 19.796], [9.437, 0.628, 18.277], [0.296, 7.475, 19.884], [5.896, 9.864, 16.892], [5.214, 2.522, 23.918], [7.084, 8.548, 19.947], [4.758, 8.259, 17.891], [1.271, 7.777, 23.559], [1.266, 0.776, 23.554], [4.14, 5.952, 20.336], [3.855, 9.523, 22.447], [7.661, 6.02, 23.98], [9.099, 2.528, 22.445], [5.293, 9.781, 14.914], [10.471, 9.535, 23.94], [3.849, 2.523, 22.441], [3.887, 2.647, 20.251], [3.179, 9.806, 11.925], [6.762, 0.253, 18.669], [8.687, 1.367, 14.674], [7.672, 3.091, 14.907], [6.511, 4.272, 23.547], [0.172, 0.957, 19.829], [9.108, 9.528, 22.459], [2.74, 7.775, 22.164], [5.584, 4.478, 19.84], [1.774, 0.318, 18.998], [6.484, 6.044, 19.022], [6.505, 5.668, 15.944], [0.073, 1.799, 15.444], [4.338, 5.732, 16.439], [7.539, 5.268, 13.855], [1.366, 10.237, 14.842], [8.127, 6.406, 17.258], [7.068, 0.88, 16.11], [5.183, 2.08, 14.68], [9.408, 9.769, 14.994], [7.409, 8.585, 17.115], [1.143, 0.738, 12.556], [2.305, 9.024, 16.424], [0.533, 2.958, 12.319], [1.052, 2.852, 19.563], [7.336, 8.291, 14.021], [4.385, 0.494, 17.854], [7.938, 2.333, 17.826], [9.297, 4.413, 12.172], [8.598, 0.574, 11.083], [9.255, 1.804, 12.84]]}, "structure_after_r2SCAN": {"cell_angstrom": [10.5, 10.5, 29.0], "elements": "O Si O O O O O O Si Si O O O Si O O O Si O O Si O O O Si Si O Si Si Si Si O O O O O O Si Si O Si O Si O O O O O Si Si O O O Si O O O Si O O Si O Si O O Si Si O O O O O Hf O O O Hf O O O O O O O O O Hf O Hf O O O O O O O Hf O O O O O Hf O Hf O O O Hf O Hf Hf Hf O O O Hf O Hf Hf O O O Hf Hf O Hf O Hf O O Hf O O O Hf O Hf Hf Hf O Hf O O O O Pm Pm Pm Eu O Pm O O O O Eu O O O Pm O Pm O", "tags": "11000011000111110101000110110001100010001001010111000100100101010110100021211122221122221212212211122111121222221212111121122122212211111212211111111111111111111111", "positions_angstrom": [[4.48, 4.43, 15.111], [0.746, 1.257, 9.112], [7.84, 9.416, 5.486], [8.157, 5.403, 7.275], [1.144, 0.239, 5.733], [3.814, 4.537, 5.473], [7.766, 9.368, 9.92], [6.644, 1.007, 9.599], [5.002, 1.686, 6.008], [2.759, 5.348, 6.436], [5.724, 2.92, 5.262], [5.17, 2.438, 12.512], [5.054, 9.339, 9.942], [4.504, 8.818, 11.368], [6.001, 5.736, 12.393], [5.662, 8.958, 12.455], [7.448, 3.324, 8.784], [9.586, 5.571, 11.029], [1.737, 1.59, 7.855], [4.009, 7.278, 11.38], [8.158, 5.497, 5.648], [0.932, 2.723, 5.535], [3.029, 6.828, 5.854], [9.297, 5.05, 9.562], [10.054, 7.817, 11.368], [9.995, 9.21, 8.538], [10.164, 8.796, 10.105], [2.369, 0.581, 11.528], [6.322, 9.556, 6.052], [4.019, 7.942, 6.47], [8.679, 4.283, 8.326], [5.358, 5.733, 9.794], [0.474, 6.477, 11.072], [1.177, 5.092, 6.335], [6.14, 9.698, 7.67], [0.122, 8.522, 5.49], [9.602, 7.162, 14.95], [4.744, 5.787, 8.332], [5.435, 4.437, 5.717], [9.903, 0.354, 8.588], [4.816, 5.85, 11.351], [5.652, 0.36, 5.392], [0.051, 3.935, 6.113], [3.78, 4.573, 11.517], [9.838, 3.474, 7.507], [5.039, 3.02, 9.886], [8.956, 8.503, 7.526], [2.937, 2.117, 11.189], [9.35, 8.568, 14.203], [6.119, 2.39, 8.903], [4.578, 7.365, 7.907], [5.369, 8.294, 5.638], [9.338, 4.465, 5.159], [6.638, 9.606, 13.53], [8.583, 6.984, 5.248], [2.973, 9.179, 6.379], [0.031, 2.334, 10.058], [1.333, 9.26, 6.336], [5.412, 1.902, 7.554], [1.561, 0.271, 10.144], [9.041, 8.372, 5.904], [7.425, 0.424, 13.009], [1.845, 1.586, 6.235], [8.665, 6.888, 11.453], [5.596, 4.886, 7.279], [4.298, 3.031, 11.335], [6.418, 9.857, 9.255], [3.397, 1.702, 5.826], [10.186, 8.635, 12.735], [3.217, 5.222, 8.019], [0.969, 8.95, 7.893], [6.674, 5.241, 5.018], [7.138, 7.952, 23.358], [1.57, 4.295, 13.921], [11.094, 6.214, 23.731], [1.762, 5.756, 19.597], [9.008, 9.539, 18.574], [9.825, 2.673, 20.12], [3.036, 9.71, 23.778], [5.841, 9.701, 23.727], [3.354, 4.454, 21.954], [0.635, 4.465, 21.768], [4.949, 9.762, 20.064], [5.013, 4.358, 18.083], [3.036, 6.204, 23.772], [8.61, 0.955, 21.967], [7.136, 0.953, 23.354], [8.282, 9.706, 23.784], [10.62, 4.491, 19.6], [0.641, 0.957, 21.771], [9.84, 6.246, 20.205], [11.086, 2.717, 23.722], [3.36, 0.955, 21.963], [3.104, 2.027, 15.364], [5.891, 7.947, 21.769], [8.613, 7.96, 21.973], [3.452, 9.671, 18.089], [9.591, 4.54, 17.898], [10.264, 7.989, 18.122], [5.884, 4.451, 21.762], [3.03, 2.709, 23.773], [7.068, 2.853, 19.272], [5.783, 1.194, 19.542], [10.343, 9.696, 20.163], [2.618, 3.9, 15.466], [0.643, 7.971, 21.778], [2.652, 4.88, 17.213], [8.607, 4.461, 21.961], [4.474, 6.204, 22.245], [8.277, 2.706, 23.773], [9.725, 6.21, 22.257], [1.886, 4.458, 23.351], [3.177, 4.427, 19.081], [5.89, 0.948, 21.766], [2.64, 8.197, 19.079], [5.839, 6.197, 23.723], [5.908, 7.906, 19.617], [10.168, 0.739, 18.08], [0.904, 7.666, 19.713], [6.47, 10.1, 16.768], [5.835, 2.705, 23.72], [7.657, 8.638, 19.692], [5.254, 8.427, 17.684], [1.892, 7.96, 23.361], [1.887, 0.958, 23.356], [4.664, 6.053, 20.117], [4.476, 9.705, 22.25], [8.282, 6.202, 23.782], [9.72, 2.71, 22.248], [5.792, 9.981, 14.868], [11.092, 9.718, 23.742], [4.471, 2.705, 22.243], [4.577, 2.857, 20.107], [3.325, 9.829, 11.79], [7.44, 0.455, 18.524], [8.742, 1.613, 14.38], [7.61, 3.288, 14.289], [7.132, 4.454, 23.35], [0.806, 1.159, 19.673], [9.729, 9.71, 22.262], [3.361, 7.957, 21.966], [6.197, 4.573, 19.645], [2.503, 0.548, 19.098], [6.888, 6.211, 18.712], [7.09, 5.888, 15.777], [-0.274, 2.154, 15.564], [5.128, 6.064, 16.637], [7.788, 5.51, 13.645], [1.377, 10.99, 15.198], [8.791, 6.58, 17.049], [7.346, 1.303, 15.997], [5.475, 2.374, 14.669], [9.665, 10.044, 14.802], [7.982, 8.828, 16.935], [1.56, 0.881, 12.872], [2.569, 9.603, 16.403], [0.832, 3.123, 12.281], [1.692, 3.105, 19.274], [7.743, 8.44, 13.829], [4.997, 0.676, 17.756], [8.711, 2.397, 17.636], [9.462, 4.489, 12.169], [8.695, 0.789, 10.9], [9.592, 1.821, 12.628]]}, "notes_on_the_results": {"known_limit": "Where our DFT code holds a lanthanide's 4f shell in the core, it uses pslibrary's PAW files with an added f projector. That projector was set by agreement with VASP, so a repeat in VASP isn't wholly independent. "}, "run_times": ["melt and quench of 2 cells with the learned potential PET-MAD, 64 runs (164 atoms): 1,916 to 7,999 s each on 4 vCPUs (AMD EPYC, Intel Xeon).", "r²SCAN relaxation in VASP, 128 runs (164 atoms): 861 to 7,116 s each on 16 vCPUs (AMD EPYC, Intel Xeon).", "HSE06 single point in VASP, 4 runs (164 atoms): 1,146 to 2,007 s each on 16 vCPUs (AMD EPYC)."]}